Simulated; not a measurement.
{"step": "Si–Cl + H₂O → Si–OH + HCl", "site": "a dangling bond on Si, backed by three O", "place": "3.6 Å into the amorphous SiO₂ from interface 2, strained Si₀.₇₅Ge₀.₂₅(001) under SiO₂", "stack": "SiO₂ on strained Si₀.₇₅Ge₀.₂₅(001)", "series": ["water at one passivated site (at H113, a dangling bond on Si, backed by three O) in a stack of SiO₂ on strained Si₀.₇₅Ge₀.₂₅(001), by the passivant", "the step X–Cl + H₂O → X–OH + HCl (X is the site's own atom), at the dangling bonds in a stack of SiO₂ on strained Si₀.₇₅Ge₀.₂₅(001)", "X–Cl + H₂O → X–OH + HCl (X is the site's own atom), at the dangling bond that H113 leaves in a stack of SiO₂ on Si(001) (model 3), and in stacks of the same bonding, by the channel's share of Ge"], "model": "The clean cell has 208 atoms and is 10.9 × 10.9 Å in the plane. It repeats 18 Å of Si₀.₇₅Ge₀.₂₅ and 12 Å of amorphous SiO₂, with no vacuum. In the plane the Si₀.₇₅Ge₀.₂₅ has r²SCAN's lattice constant of Si (a = 5.444 Å). The alloy is ordered, but its atoms that bond to the film's anions are all Si, and so are those that bear H. Its band edges are those of a 16-atom cell of another order, which in r²SCAN lay within 0.06 eV (about 10% of the gap) of the mean of six random 64-atom ones. The film is one small, fully bonded network of about 2.2 g/cm³, which stands in for the glass. The channel's atoms with one, two and three bonds to O number 2, 5 and 2 at interface 1, and 2, 5 and 0 at interface 2. The cell has the bonds of a model of SiO₂ on Si(001). That is one of 48 networks that were annealed by switching bonds under a model of springs, with six H atoms on chosen sorts of site. The learned potential PET-MAD relaxed the lowest, and r²SCAN chose among eight for a low energy, a clean gap, a small field in the channel and a usual density. The cell was aged until 47 anneals and pushes with PET-MAD proposed nothing that r²SCAN put 0.01 eV lower. r²SCAN then relaxed its atoms and its period. A real interface has many local structures, and this is only one. The disorder of so small a cell leaves a built-in field of about 0.5 V/nm in the film, in HSE06, which shifts its levels with depth. The alloy's order has two planes of pure Si and two of half Ge in turn, which a trend with depth will follow. The three planes beside interface 2 have no Ge.", "method": "Plane-wave PAW DFT in our DFT code, with waves that fade out about a cutoff of 510 eV and end at 561, the one k-point (¼, ¼, ¼) and 0.01 eV of Gaussian smearing. A model of springs sketched routes for this step, with its possible partners and the sides from which they meet. A learned potential followed those, and proposed 3 routes. The meta-GGA r²SCAN took a single point at each one's top, and relaxed the ends of each, with all atoms free in a fixed lattice. It ran a climbing-image nudged elastic band of five inner images on 3 of them, and the one with about the lowest top is given, with a preference for the named bonds and for low ends. The screened hybrid HSE06 then relaxed that route's ends and band again. The values in the double range-separated hybrid HISS are single points on HSE06's structures. The values in r²SCAN+rVV10 and the GGA RPBE are single points on r²SCAN's structures. The periodic images of each stage's fitted dipole are removed by this study's own model of layered dielectrics. Every functional's start, top and end were solved with a search for lower electronic states. This is one step at one site of one model, and another mechanism can be lower. The energies have no vibrations, tunnelling or temperature.", "known_errors": "Against 10 measured activation energies of H₂'s reaction with dangling bonds and of the H's loss, with zero-point terms, HSE06 was 0.35 eV off on average (16% of their size). That missed our marks, but beat predicting no change between like cases. The others' mean misses were: HISS 0.36 eV (17%), r²SCAN 0.39 eV (18%). At the Si and Ge of a channel, its barriers counted from H₂ in the gas were on average 0.33 eV too low (21%), and its energies to free an H atom 0.48 eV too high (18%). Some of the measured barriers count from H₂ dissolved in the oxide, which could move that first error by 0.1 eV (6%) either way. Those are all in Si, SiGe, SiC or SiO₂, and no other material's, passivant's or step's energy was checked. In 162 cases drawn at random, a wider search from another seed found a top over 0.1 eV lower in r²SCAN for 11, by up to 1.05 eV (65% of its barrier). In 124 cases, VASP's r²SCAN barrier on the same structures differed by 0.01 eV on average (0.9%). A site alone was relaxed once from the clean stack's structure, with no search for lower forms. ", "notes": ["In r²SCAN another route's start, with the reactants placed otherwise, lies 0.06 eV under this one's, so the barrier from there is that much higher."], "conventions": "The reaction energy is the end's less the start's. Each is this route's own local minimum, with the reactants or the products side by side, and their lowest form can lie well under it. Atoms keep their numbers in the clean stack, but for added ones and the site's own H, which follow those, and z runs across the layers. Each near atom is given in one periodic image, so a bond may cross the cell's edge. An IAO charge is an atom's charge in our DFT code's intrinsic atomic orbitals.", "bonds_in_HSE06": {"broken": ["Si112–Cl209", "O210–H212"], "formed": ["Si112–O210", "Cl209–H212"]}, "barrier_eV": {"HSE06": 1.1, "HISS": 1.21, "r²SCAN": 1.14, "r²SCAN+rVV10": 1.13, "RPBE": 1.0}, "reverse_barrier_eV": {"HSE06": 1.34, "HISS": 1.45, "r²SCAN": 1.33, "r²SCAN+rVV10": 1.3, "RPBE": 1.25}, "reaction_energy_eV": {"HSE06": -0.24, "HISS": -0.24, "r²SCAN": -0.19, "r²SCAN+rVV10": -0.17, "RPBE": -0.25}, "eV over the neutral passivated site alone and H₂O in the gas": {"start": {"HSE06": 0.11, "HISS": 0.02, "r²SCAN": -0.14, "r²SCAN+rVV10": -0.35, "RPBE": 0.57}, "top": {"HSE06": 1.21, "HISS": 1.22, "r²SCAN": 1.0, "r²SCAN+rVV10": 0.79, "RPBE": 1.58}, "end": {"HSE06": -0.13, "HISS": -0.23, "r²SCAN": -0.34, "r²SCAN+rVV10": -0.52, "RPBE": 0.33}}, "agreement_of_the_functionals": {"spread_of_the_barrier": "0.21 eV, or 19% of HSE06's barrier", "all_give_the_reaction_energy_one_sign": true}, "paths": {"HSE06": {"distance_along_it_angstrom": [0.0, 1.84, 3.52, 5.44, 7.31, 9.23, 11.31], "uncorrected_energy_eV": [0.0, 0.44, 1.1, 0.94, 0.34, -0.07, -0.24], "lengths_angstrom": {"Si112–Cl209": [2.04, 2.05, 2.17, 2.4, 3.59, 3.84, 3.83], "Si112–O210": [3.18, 2.9, 1.95, 1.79, 1.64, 1.64, 1.64], "Cl209–H212": [2.87, 2.28, 2.25, 1.98, 1.31, 1.33, 1.33], "O210–H212": [0.96, 0.96, 0.96, 0.99, 1.62, 1.56, 1.56]}}, "r²SCAN": {"distance_along_it_angstrom": [0.0, 1.83, 3.57, 5.54, 7.43, 9.08, 11.26], "uncorrected_energy_eV": [0.0, 0.44, 1.14, 0.97, 0.33, -0.01, -0.19], "lengths_angstrom": {"Si112–Cl209": [2.04, 2.06, 2.19, 2.39, 3.57, 3.84, 3.83], "Si112–O210": [3.18, 2.87, 1.95, 1.8, 1.65, 1.65, 1.64], "Cl209–H212": [2.88, 2.35, 2.27, 2.04, 1.33, 1.33, 1.34], "O210–H212": [0.96, 0.96, 0.97, 0.99, 1.57, 1.56, 1.56]}}}, "hydrogen's_vibrations_in_r²SCAN": {"moving_atoms_with_all_others_held": ["H212"], "harmonic_modes_per_cm": {"start": [446, 1134, 3700], "top": [440, 1088, 3621], "end": [612, 778, 2151]}, "note": "The top's unstable mode needs atoms that are held here, so it isn't among these, and the top's zero-point term keeps a mode too many.", "zero_point_energy_to_add_eV": {"barrier": {"H": -0.008, "D": -0.006}, "reverse_barrier": {"H": 0.1, "D": 0.071}, "reaction_energy": {"H": -0.108, "D": -0.076}}}, "rates": {"about": "Estimates as (kT/h) exp(−barrier/kT), with any zero-point term above, and with no entropy or tunnelling. They are for atoms that already lie as at that end, so the supply of a reactant isn't in them. A barrier under 0.15 eV has none, nor has a path with no top between its ends, or an end that is held or that lies over a dip. The isotope ratio is from the harmonic partition functions of the modes above. An error of 0.1 eV is a factor of 18 at 125 °C, and of 6 at 400 °C.", "forward at 125 °C": {"log10_per_second": {"HSE06": -0.9, "HISS": -2.3, "r²SCAN": -1.4, "r²SCAN+rVV10": -1.3, "RPBE": 0.4}, "spread_in_decades": 2.7, "rate_over_that_with_D_for_every_moving_H": 1.1}, "forward at 400 °C": {"log10_per_second": {"HSE06": 5.0, "HISS": 4.1, "r²SCAN": 4.7, "r²SCAN+rVV10": 4.7, "RPBE": 5.7}, "spread_in_decades": 1.6, "rate_over_that_with_D_for_every_moving_H": 1.0}, "reverse at 125 °C": {"log10_per_second": {"HSE06": -5.3, "HISS": -6.7, "r²SCAN": -5.2, "r²SCAN+rVV10": -4.8, "RPBE": -4.2}, "spread_in_decades": 2.5, "rate_over_that_with_D_for_every_moving_H": 0.4}, "reverse at 400 °C": {"log10_per_second": {"HSE06": 2.4, "HISS": 1.5, "r²SCAN": 2.4, "r²SCAN+rVV10": 2.7, "RPBE": 3.0}, "spread_in_decades": 1.5, "rate_over_that_with_D_for_every_moving_H": 0.6}}, "electrons_in_HSE06": {"gap of Si₀.₇₅Ge₀.₂₅, eV": 0.91, "start": {"iao_charges": {"Cl209": -0.31, "O210": -0.78, "H211": 0.39, "H212": 0.4, "Si112": 1.69}}, "top": {"iao_charges": {"Cl209": -0.38, "O210": -0.7, "H211": 0.41, "H212": 0.43, "Si112": 1.67}, "localised orbitals over the valence edge of Si₀.₇₅Ge₀.₂₅": [{"eV": -3.12, "spin": "both", "filling": 1.0, "largest_shares": {"Cl209": 0.46, "O199": 0.07}}]}, "end": {"iao_charges": {"Cl209": -0.27, "O210": -0.81, "H211": 0.41, "H212": 0.25, "Si112": 1.85}}}, "ends_in_HSE06": {"start": [{"atom": "Cl209", "bonds_angstrom": {"Si112": 2.035}}, {"atom": "O210", "bonds_angstrom": {"H212": 0.959, "H211": 0.96}, "bond_angles_degrees": [104.4]}, {"atom": "H211", "bonds_angstrom": {"O210": 0.96}}, {"atom": "H212", "bonds_angstrom": {"O210": 0.959}}, {"atom": "Si112", "bonds_angstrom": {"O195": 1.604, "O199": 1.61, "O151": 1.624, "Cl209": 2.035}, "bond_angles_degrees": [105.9, 108.9, 109.3, 109.9, 110.8, 112.0]}], "end": [{"atom": "Cl209", "bonds_angstrom": {"H212": 1.328}}, {"atom": "O210", "bonds_angstrom": {"H211": 0.965, "Si112": 1.638}, "bond_angles_degrees": [123.1]}, {"atom": "H211", "bonds_angstrom": {"O210": 0.965}}, {"atom": "H212", "bonds_angstrom": {"Cl209": 1.328}}, {"atom": "Si112", "bonds_angstrom": {"O195": 1.604, "O199": 1.611, "O151": 1.625, "O210": 1.638}, "bond_angles_degrees": [107.1, 107.2, 107.9, 108.3, 111.8, 114.4]}]}, "near_atoms_in_HSE06_angstrom": {"start": {"H212": [0.01, -1.23, -1.09], "O210": [0.35, -1.96, -0.57], "H211": [1.19, -1.64, -0.24], "Cl209": [-0.36, 0.39, 1.26], "Si112": [-1.16, -1.26, 2.14], "O145": [-2.4, -1.48, -1.49], "O195": [-2.05, -2.09, 1.09], "O143": [2.29, -1.86, 1.47], "O151": [0.03, -2.22, 2.71], "O206": [1.73, -1.45, -2.84], "O158": [2.03, 2.73, -1.55], "O114": [-1.61, 3.0, -1.19], "Si121": [-2.57, -2.61, -0.34], "H115": [-1.22, 3.45, -0.44], "Si130": [1.35, -2.99, 2.17], "O199": [-2.11, -0.72, 3.31], "O172": [1.48, 1.02, -3.56], "O163": [4.0, 0.15, 0.66], "O178": [-0.09, 2.94, 3.12], "Si127": [1.53, 2.57, -3.08], "O164": [0.91, -4.15, 1.15], "Si140": [3.72, -1.09, 1.67], "O192": [-2.48, 0.13, -3.53], "O183": [-0.17, -3.45, -2.91], "O202": [2.17, 1.73, 3.5], "O162": [-2.46, 2.98, 1.92], "Si117": [1.35, -2.99, -3.21], "O147": [-1.85, -3.95, -0.87], "Si142": [-1.17, 3.85, 2.36], "Si133": [1.37, 3.11, 3.78], "Si126": [-0.84, -4.57, -1.96], "Si129": [-3.07, 0.13, 4.31], "O198": [2.32, -3.97, -2.38], "O168": [0.31, -5.35, -1.14]}, "top, those over 0.1 Å from the start": {"H212": [0.0, 0.0, 0.0], "O210": [0.19, -0.77, 0.55], "H211": [1.14, -0.95, 0.71], "Cl209": [-2.03, 0.52, 0.83], "Si112": [-1.19, -1.2, 1.87], "O145": [-2.37, -1.6, -1.5], "O195": [-1.95, -2.37, 1.04], "O151": [0.05, -2.07, 2.6], "O206": [1.76, -1.5, -2.72], "O114": [-1.64, 3.09, -1.23], "Si121": [-2.59, -2.73, -0.38], "H115": [-1.23, 3.55, -0.49], "O199": [-1.97, -0.75, 3.26], "O172": [1.48, 0.97, -3.48], "O164": [0.89, -4.04, 1.01], "O183": [-0.17, -3.39, -2.8], "O162": [-2.52, 3.18, 1.96], "O147": [-1.95, -4.09, -0.95], "Si129": [-2.95, 0.1, 4.23]}, "end, those over 0.1 Å from the start": {"H212": [-0.12, 0.43, 0.32], "O210": [-0.23, 0.13, 1.85], "H211": [-0.22, 0.92, 2.4], "Cl209": [-0.16, 0.55, -1.0], "Si112": [-1.03, -1.24, 2.26], "O145": [-2.55, -1.48, -1.51], "O195": [-1.71, -1.84, 0.94], "O151": [0.05, -2.33, 2.79], "O206": [1.77, -1.38, -2.78], "O158": [2.11, 2.78, -1.57], "O114": [-1.71, 3.27, -1.18], "Si121": [-2.48, -2.52, -0.29], "H115": [-1.4, 2.4, -0.91], "O199": [-2.14, -0.82, 3.36], "O178": [-0.05, 2.8, 3.02], "O164": [0.96, -4.06, 1.02], "O183": [-0.08, -3.35, -2.77], "O162": [-2.4, 2.91, 1.88], "Si117": [1.44, -2.92, -3.13], "O147": [-1.76, -3.86, -0.82], "O198": [2.43, -3.86, -2.26]}}, "other_routes_in_r²SCAN": ["Its top lies 0.12 eV under the given one's, and in it Si112–O210 doesn't change as named.", "Its top lies 0.12 eV over the given one's."], "run_times": ["r²SCAN relaxation in our DFT code (208 atoms): 37 s on 16 vCPUs (AMD EPYC).", "r²SCAN single point with a search for lower states in our DFT code, 5 runs (208 to 211 atoms): 97 to 403 s each on 16 vCPUs (AMD EPYC, Intel Xeon, Intel Xeon 6975P-C).", "sketches of the reaction's routes from a model of springs: 2 s on 2 vCPUs (AMD EPYC).", "searches for saddles and their ends with a learned potential, and not DFT (211 atoms): 42 s on one shared H100.", "r²SCAN single point in our DFT code, 3 runs (211 atoms): 42 to 48 s each on 16 vCPUs (Intel Xeon).", "r²SCAN relaxation of a reaction's end in our DFT code, 7 runs (208 to 211 atoms): 70 to 367 s each on 16 vCPUs (AMD EPYC, AMD EPYC 9755, Intel Xeon).", "r²SCAN elastic band in our DFT code, 3 runs (211 atoms): 1,004 to 2,180 s each on 16 vCPUs (AMD EPYC, Intel Xeon).", "HSE06 relaxation in our DFT code (208 atoms): 221 s on 16 vCPUs (AMD EPYC).", "HSE06 single point with a search for lower states in our DFT code, 2 runs (208 atoms): 30 to 34 s each on one H100.", "HSE06 relaxation of a reaction's end in our DFT code, 3 runs (208 to 211 atoms): 347 to 1,066 s each on 16 vCPUs (Intel Xeon).", "HSE06 elastic band in our DFT code (211 atoms): 3,362 s on 32 vCPUs (Intel Xeon).", "HSE06 single point with a search for lower states in our DFT code, 3 runs (211 atoms): 793 to 975 s each on 32 vCPUs (AMD EPYC, Intel Xeon).", "HISS single point with a search for lower states in our DFT code, 2 runs (208 to 211 atoms): 45 to 48 s each on one H100.", "HISS single point with a search for lower states in our DFT code (208 atoms): 58 s on one H200.", "HISS single point with a search for lower states in our DFT code, 2 runs (211 atoms): 506 to 841 s each on 32 vCPUs (AMD EPYC).", "RPBE single point with a search for lower states in our DFT code, 5 runs (208 to 211 atoms): 51 to 313 s each on 16 vCPUs (AMD EPYC, Intel Xeon).", "r²SCAN+rVV10 single point with a search for lower states in our DFT code, 5 runs (208 to 211 atoms): 75 to 204 s each on 16 vCPUs (AMD EPYC, Intel Xeon).", "r²SCAN displacements of hydrogen in our DFT code, 3 runs (211 atoms): 177 to 220 s each on 16 vCPUs (AMD EPYC, AMD EPYC 9755, Intel Xeon)."]}